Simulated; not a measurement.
{"formula": "IrPtZn5", "space_group": "P4/mmm", "property": "Bader charges", "method": {"name": "r²SCAN, with Bader's analysis of the density", "program": "our DFT code", "known_error": "In our tests on over 100 crystals, our DFT code's and VASP's mean charges of an element differed by 0.01 e in the median, and by about 0.3 e at most, in perchlorates, where our DFT code's match a calculation with all the electrons."}, "notes": ["Sites are numbered by element in the order of the structure's list, and are given only where an element's atoms differ by 0.05 e or more.", "A Bader charge is not an oxidation state: in a salt it's usually smaller, and in an alloy it also counts how the atoms share the space.", "Our own script averages the atoms' charges, and gives any maximum of the density on a bond between two like atoms of a non-metal or metalloid to those atoms.", "Electrons between the atoms, as in an electride, count as an atom's unless the density has a maximum there.", "The values leave out spin–orbit coupling."], "structure": {"cell": {"a": 4.349, "c": 5.614}, "sites": [["Ir", "1a", 0, 0, 0], ["Pt", "1d", 0.5, 0.5, 0.5], ["Zn", "1b", 0, 0, 0.5], ["Zn", "4i", 0, 0.5, 0.2327]], "relaxed_in": "r²SCAN", "starting_structure": "a calculated one from the Alexandria database"}, "values": {"mean_charges_e": {"Ir": -1.15, "Pt": -1.06, "Zn": 0.44}, "charges_of_unlike_sites_e": {"Zn1": 0.39, "Zn2": 0.46}, "mean_basin_volumes_Å3": {"Ir": 21.6, "Pt": 22.4, "Zn": 12.4}}, "ground_state": {"method": "r²SCAN", "program": "our DFT code", "energy_above_hull_meV_per_atom": 100, "magnetic_order": "none"}, "run_times": {"this_property": ["Our DFT code, r²SCAN single point with Bader charges (7 atoms, 768 k-points): 19 s on 4 vCPUs (AMD EPYC)."]}}